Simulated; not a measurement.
{"material": "Pb on 4H-SiC(0001)", "family": "contacts to silicon carbide", "design": {"semiconductor": "4H-SiC", "face": "(0001)", "contact": "Pb"}, "name": "Pb on 4H-SiC(0001)", "semiconductor": "4H-SiC", "semiconductor_face": "(0001)", "contact": "Pb", "contact_structure": "fcc", "contact_space_group": "Fm-3m", "spin": "none, so any magnetic order is left out", "terminating_element": null, "segregated_element": null, "method": "Periodic cells of alternating semiconductor and contact, each with two interfaces and its own orientation of the contact, which takes the strain. The learned potential PET-MAD chose each cell's endings and arrangement. Our DFT code then relaxed all but the semiconductor's middle in r²SCAN (PAW, 480 eV). A barrier joins r²SCAN's Fermi level to the bulk's HSE06 band edges through the electrostatic potential in that middle, with spin–orbit coupling in the valence edge. It is the named face's, and the interface energy is the mean of that face's and the opposite one's. The interface energy is against the bulk semiconductor and the strained contact, whose strain energy is the learned potential's, at the chemical potentials given, and against the pure element for any added atoms. A relaxation has settled once its forces are under 0.12 eV/Å and the next step promises under 0.03 eV, or once they are under 0.35 eV/Å and two steps have gained under 0.03 eV.", "check_against_measurements": {"summary": "This method failed its comparison with measurements on such contacts. Against 8 published barriers of cleanly laid or reacted contacts on bare 6H-SiC, it was 0.39 eV off (root mean square), and 0.18 eV too high on average. Seven more, on oxygen-covered 3C-SiC, were 0.71 eV too low. Over all 15, the difference between two contacts was 0.51 eV off, which is worse than the 0.41 eV of predicting none, and had the right sign in only 12 of 23 pairs that differ by 0.2 eV or more. Most compounds, and interface energies, are unchecked. The calculated gaps are 0.11 to 0.14 eV under the measured ones in Hara's thesis (Kyoto University). So these values are this method's, and aren't known to be a real contact's.", "properties": {}}, "notes": ["with one cell, the barrier is that of the arrangement found, and another search could give a different one", "on this polar face the barrier is rough, as the potential's slope in the semiconductor's middle is followed in a straight line to the face", "every interface is clean and at 0 K; the search lets the outer 3 to 4 Å of each crystal mix, which for a reactive metal can take up most or all of the contact, as that may be only 11 Å thick", "the search is short and can miss the lowest arrangement, and the barriers have no image lowering or band bending", "the k-mesh is shifted to leave out the zone's centre, so states at a band's very edge aren't sampled; a negative barrier means that the Fermi level lies in the band, and its size is rough", "VASP supplied the band edges' small steps from the k-mesh to the true extrema, and the spin–orbit shift", "the search could add or remove outer atoms, so the element that meets the contact needn't be the one that usually ends this face"], "electron_barrier_eV": 1.38, "hole_barrier_eV": 1.75, "hse06_band_gap_eV": 3.14, "interface_energy_J_per_m2": 1.95, "values_are": "means over the cells", "cells_without_a_result": 0, "barrier_standard_error_eV": 0.27, "barrier_standard_error_is": "from the 0.27 eV by which such a contact's cells usually scatter", "chemical_potentials_against_the_elements_eV": {"Si": -0.36, "C": -0.36, "Pb": 0.0}, "cells": [{"contact_face": "(111)", "contact_strains_percent": [0.5, 0.5], "area_angstrom2": 32.8, "formula": "C36Pb14Si39", "electron_barrier_eV": 1.38, "hole_barrier_eV": 1.75, "interface_energy_J_per_m2": 1.95, "rough_electron_barrier_at_the_opposite_face_eV": 1.54, "k_mesh": [6, 6, 1], "largest_force_eV_per_angstrom": 0.05, "relaxation_settled": true, "thickest_mixed_layer_angstrom": 0.0, "contact_atoms": 14, "contact_atoms_over_3.6_angstrom_from_the_semiconductors": 9, "structure_from_the_learned_potential": {"lattice_angstrom": [[6.152, 0.0, 0.0], [-3.076, 5.327, 0.0], [2.975, -0.631, 38.883]], "species": ["Pb", "Pb", "Pb", "Pb", "Pb", "Si", "Si", "Si", "C", "C", "C", "C", "Si", "Si", "Si", "Si", "C", "C", "C", "C", "Si", "Si", "Si", "Si", "C", "C", "C", "C", "Si", "Si", "Si", "Si", "C", "C", "C", "C", "Si", "Si", "Si", "Si", "C", "C", "C", "C", "Si", "Si", "Si", "Si", "C", "C", "C", "C", "Si", "Si", "Si", "Si", "C", "C", "C", "C", "Si", "Si", "Si", "Si", "C", "C", "C", "C", "Si", "Si", "Si", "Si", "C", "C", "C", "C", "Si", "Si", "Si", "Si", "Pb", "Pb", "Pb", "Pb", "Pb", "Pb", "Pb", "Pb", "Pb"], "cartesian_positions_angstrom": [[3.538, 4.282, -17.052], [3.636, 0.788, -17.054], [0.449, 2.626, -17.065], [1.537, 0.885, -14.06], [-1.538, 2.656, -12.814], [1.536, 3.029, -12.231], [2.754, 5.139, -12.232], [0.318, 5.139, -12.231], [4.612, 2.661, -10.389], [1.535, 2.672, -10.378], [0.006, 5.32, -10.377], [3.064, 5.32, -10.38], [-0.02, 1.783, -9.794], [-1.54, 4.417, -9.794], [3.091, 1.783, -9.794], [1.536, 4.438, -9.711], [-1.539, 4.439, -7.886], [0.001, 1.774, -7.887], [3.074, 1.773, -7.887], [1.537, 4.437, -7.845], [1.538, 0.886, -7.252], [4.613, 0.894, -7.242], [3.082, 3.546, -7.242], [-0.007, 3.546, -7.241], [-0.002, 3.55, -5.346], [1.538, 0.887, -5.352], [3.078, 3.55, -5.347], [4.614, 0.89, -5.348], [1.538, 4.439, -4.727], [3.075, 1.775, -4.724], [-1.538, 4.44, -4.724], [0.0, 1.775, -4.724], [1.538, 4.44, -2.836], [3.076, 1.776, -2.836], [-1.538, 4.44, -2.836], [0.0, 1.776, -2.836], [0.0, 0.0, -2.205], [-1.538, 2.664, -2.205], [3.076, 0.0, -2.205], [1.538, 2.664, -2.205], [0.0, 0.0, -0.312], [-1.538, 2.664, -0.312], [3.076, 0.0, -0.312], [1.538, 2.664, -0.312], [1.538, 4.44, 0.312], [3.076, 1.776, 0.312], [-1.538, 4.44, 0.312], [0.0, 1.776, 0.312], [1.538, 4.44, 2.199], [3.076, 1.776, 2.199], [-1.538, 4.44, 2.199], [0.0, 1.776, 2.199], [0.0, 3.552, 2.83], [1.538, 0.888, 2.83], [3.076, 3.552, 2.83], [4.614, 0.888, 2.83], [0.001, 3.552, 4.728], [1.539, 0.89, 4.726], [3.077, 3.552, 4.728], [4.614, 0.887, 4.731], [1.539, 4.437, 5.35], [3.076, 1.776, 5.347], [-1.537, 4.443, 5.345], [0.002, 1.776, 5.347], [-1.537, 4.45, 7.239], [3.078, 1.777, 7.244], [0.0, 1.777, 7.244], [1.539, 4.433, 7.25], [-1.537, 2.675, 7.854], [3.073, 5.329, 7.871], [0.005, 5.329, 7.871], [1.539, 2.656, 7.881], [-1.539, 2.699, 9.738], [0.015, 5.327, 9.77], [3.059, 5.327, 9.77], [1.537, 2.638, 9.8], [-0.034, 1.773, 10.41], [3.109, 1.772, 10.409], [-1.539, 4.467, 10.412], [1.537, 4.421, 10.426], [4.61, 1.807, 12.962], [-1.538, 5.204, 13.158], [1.536, 3.781, 13.191], [4.598, 0.212, 16.123], [-1.554, 3.697, 16.233], [1.52, 1.94, 16.228], [2.392, 3.732, 19.068], [2.423, 0.163, 19.075], [-0.668, 1.922, 19.104]]}, "structure_relaxed_in_r2scan": {"lattice_angstrom": [[6.152, 0.0, 0.0], [-3.076, 5.327, 0.0], [2.949, -0.686, 38.801]], "species": ["Pb", "Pb", "Pb", "Pb", "Pb", "Si", "Si", "Si", "C", "C", "C", "C", "Si", "Si", "Si", "Si", "C", "C", "C", "C", "Si", "Si", "Si", "Si", "C", "C", "C", "C", "Si", "Si", "Si", "Si", "C", "C", "C", "C", "Si", "Si", "Si", "Si", "C", "C", "C", "C", "Si", "Si", "Si", "Si", "C", "C", "C", "C", "Si", "Si", "Si", "Si", "C", "C", "C", "C", "Si", "Si", "Si", "Si", "C", "C", "C", "C", "Si", "Si", "Si", "Si", "C", "C", "C", "C", "Si", "Si", "Si", "Si", "Pb", "Pb", "Pb", "Pb", "Pb", "Pb", "Pb", "Pb", "Pb"], "cartesian_positions_angstrom": [[3.52, 4.28, -17.112], [3.616, 0.779, -17.128], [0.459, 2.616, -17.088], [1.535, 0.884, -14.055], [-1.537, 2.662, -12.823], [1.537, 3.029, -12.229], [2.753, 5.141, -12.229], [0.322, 5.137, -12.228], [4.613, 2.662, -10.402], [1.538, 2.679, -10.37], [0.015, 5.316, -10.37], [3.06, 5.317, -10.37], [-0.018, 1.784, -9.793], [-1.538, 4.417, -9.793], [3.094, 1.784, -9.793], [1.538, 4.438, -9.689], [-1.539, 4.438, -7.887], [-0.0, 1.774, -7.887], [3.075, 1.774, -7.887], [1.538, 4.438, -7.833], [1.538, 0.886, -7.255], [4.613, 0.895, -7.24], [3.083, 3.546, -7.239], [-0.008, 3.546, -7.24], [-0.003, 3.549, -5.346], [1.538, 0.887, -5.353], [3.078, 3.549, -5.346], [4.614, 0.89, -5.346], [1.538, 4.439, -4.727], [3.075, 1.775, -4.724], [-1.538, 4.439, -4.724], [0.0, 1.775, -4.724], [1.538, 4.44, -2.836], [3.076, 1.776, -2.836], [-1.538, 4.44, -2.836], [0.0, 1.776, -2.836], [0.0, 0.0, -2.205], [-1.538, 2.664, -2.205], [3.076, 0.0, -2.205], [1.538, 2.664, -2.205], [0.0, 0.0, -0.312], [-1.538, 2.664, -0.312], [3.076, 0.0, -0.312], [1.538, 2.664, -0.312], [1.538, 4.44, 0.312], [3.076, 1.776, 0.312], [-1.538, 4.44, 0.312], [0.0, 1.776, 0.312], [1.538, 4.44, 2.199], [3.076, 1.776, 2.199], [-1.538, 4.44, 2.199], [0.0, 1.776, 2.199], [0.0, 3.552, 2.83], [1.538, 0.888, 2.83], [3.076, 3.552, 2.83], [4.614, 0.888, 2.83], [-0.001, 3.552, 4.726], [1.538, 0.892, 4.724], [3.077, 3.552, 4.726], [4.614, 0.886, 4.729], [1.538, 4.435, 5.354], [3.076, 1.777, 5.353], [-1.538, 4.445, 5.35], [-0.0, 1.776, 5.352], [-1.538, 4.453, 7.237], [3.078, 1.777, 7.245], [-0.003, 1.776, 7.244], [1.537, 4.429, 7.248], [-1.538, 2.68, 7.862], [3.068, 5.328, 7.875], [0.006, 5.329, 7.876], [1.537, 2.65, 7.887], [-1.539, 2.696, 9.752], [0.014, 5.327, 9.78], [3.057, 5.324, 9.78], [1.535, 2.632, 9.813], [-0.037, 1.768, 10.421], [3.109, 1.771, 10.425], [-1.54, 4.468, 10.404], [1.534, 4.417, 10.42], [4.601, 1.791, 12.923], [-1.547, 5.136, 13.108], [1.536, 3.807, 13.137], [4.614, 0.245, 16.023], [-1.538, 3.769, 16.18], [1.514, 1.98, 16.262], [2.415, 3.707, 19.03], [2.444, 0.167, 19.031], [-0.665, 1.898, 19.043]]}}], "notes_on_the_results": {"notes": ["the chemical potentials given are in the middle of the range that the two crystals allow; the search could add or remove atoms at those, as if from a reservoir, and the interface energy includes what that gained; had the two crystals been their only source, with pure elements left over, the same cells would give about 2.2 J/m², or less if those elements reacted in turn"]}, "run_times": ["structure search with the learned potential PET-MAD (89 atoms): 423 s on 16 vCPUs (AMD EPYC).", "r²SCAN relaxation in our DFT code (89 atoms): 83 s on 16 vCPUs (AMD EPYC).", "r²SCAN single point in our DFT code (89 atoms): 171 s on 16 vCPUs (AMD EPYC)."]}